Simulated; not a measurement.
{"film": "amorphous In–Ga oxide (In:Ga = 2:1)", "defect": "one Cl in place of an O", "series": "Cl atoms in place of O in amorphous In–Ga oxide (In:Ga = 2:1), from site to site", "method": "Plane-wave PAW DFT in our DFT code, at the one k-point (¼, ¼, ¼) and at the film's own fixed lattice. r²SCAN found the structures, with the middle of a smooth cutoff at 330 eV in the searches and then at 540 eV. HSE06, DD-PBE0 and HISS are single points at those structures, at 510 eV. DD-PBE0 has 1/ε∞ = 0.259 of exact exchange, by the film's calculated ε∞, and HISS is a double range-separated hybrid. An even number of electrons was relaxed without spin, and then tested for a lower magnetic state in r²SCAN, but not in the hybrids. \"HSE06, relaxed\" is no single point, but has each structure converged again in HSE06. At each charge DFT relaxed starting structures about the site. Where a first round of those gave a form of the wanted sort, with an even number of electrons, a learned potential proposed more. The lowest form of that sort was taken, which needn't be the lowest in the cell. Where hops were searched, it then settled, step by step, into any lower minimum that it reaches with its charge kept, either over less than 0.2 eV or, if that minimum is no hop away, by a way no higher than its lowest hop. The film wasn't annealed about it. At +1 it's the ion Cl⁻ at the chosen O's site, or within 2.5 Å of it. At −1, r²SCAN searched for a form that traps two further electrons on metals, of which one lies within 4.2 Å of that site or of the ion. Where there is none, or the level (+1/−1) lies over the conduction edge, it's a shallow donor as far as this search shows, and any such trap is at most metastable. Its starts had the ion at or beside its site, so that form and level are for an ion that has had no time to diffuse away. Parting into a neutral vacancy and a distant ion is often lower, and is estimated apart, where both were calculated. That adds the vacancy's formation energy to that of the added ion that is its cell's lowest in r²SCAN, with no interaction or barrier. Charge 0 wasn't searched, since all three traps of one electron that we tested gave it to the band in a larger cell. A formation energy has the Fermi level at the same method's conduction edge, counts Cl from ½Cl₂ and O from ½O₂ at rest, and has Kumagai and Oba's correction for a charge's images. A level (q/q′) is the Fermi level at which those charges' lowest forms tie. Unless they say otherwise, levels are counted from the same method's conduction edge in the perfect cell, with its atoms at rest, so a positive one is in the band. The valence edge is that cell's highest filled level, and a level under it means that the holes would rather be in the band. Two charges' forms may lie at different places, and what is calculated from both then includes the energy of that move. The edges are from a 2×2×2 mesh through Γ. Electrons that spread over more than a quarter of the atoms are the band's, and give no value. Atoms' charges and spins, lengths and harmonic wavenumbers are r²SCAN's, the last with all but the defect's own atoms held. A free energy adds the ideal gases, those atoms' modes and an O₂'s spin states, less the chosen O's three modes for each O of the film that those atoms include or replace, and no other change in the film's vibrations or edges. To see whether the glass itself had relaxed, each of r²SCAN's forms was undone and relaxed, which can miss a gain. A form one hop away wasn't, and may include one. It's the end of a hop that was recorded, and others may end lower. In, Ga and Zn count as bonded to O, F or N within 2.65, 2.35 and 2.5 Å, and to Cl within 0.35 more. Two anions are bonded within 2.1 Å, or 2.3 with Cl. A metal's count of O leaves out an added O₂. Its bond to O is broken or made if it passes that length by 0.15 Å on both sides. Coordinates are in Å from the middle of the defect's anions, or from the O that has most of a lone hole, as are a form's distances to the chosen site and to other forms. The film's change leaves out any atom that is added or taken out, with its bonds.", "film's_making": "The film is modelled by 8 cubic, periodic and stoichiometric cells of 180 atoms, with no surface and no hydrogen of their own. A learned potential cooled each from a melt, at 10 K/ps from 1,900 to 700 K, at no pressure. r²SCAN relaxed the cells to zero pressure, though a cube keeps a shear stress of about 1 GPa, and aged them: it put a vacancy (neutral, and +2) or a proton at each O, or a hydride beside each metal atom, relaxed, undid that and relaxed again, and kept any form that was over 0.04 eV lower with no O–O or metal–metal bond. A wider search can still find lower ones. A sputtered or ALD film isn't made so, and its structure may differ.", "known_errors": "At 30 sites of ten such defects in three compositions, r²SCAN's search was repeated with up to twice the starts and other random shakes. Of their 55 forms, 51 kept their energy within 0.05 eV. The other four differed by 0.3 to 0.5 eV (20 to 35% of r²SCAN's mean gap), two each way, so a search can miss a lower form. The two that fell were among the five traps beside F or Cl, so the level (+1/−1) may well be too high, there by 0.15 eV. In cells four times as large, relaxed again in r²SCAN at the lower cutoff and with no new search, 55 formation energies moved by 0.13 eV, and 39 levels by 0.12 (root mean squares; both about 9% of that gap). Those of charged added O, of two holes and of two trapped electrons moved by up to 0.5. At the same structures, 16 r²SCAN levels differed in VASP by 0.04 eV, and 47 formation energies by 0.08 (root mean squares; 3 and 6% of that gap). At 15 sites this defect's formation energy at +1 was higher there, by 0.13 eV (9%) on average, for a reason that we haven't traced. From each method's conduction edge, 27 two-electron levels of added O, and of N, F or Cl in an O's place, lay on average 0.60 eV higher in r²SCAN than in the RPA with G₀W₀'s edge, and 0.42 higher in HSE06 (20 and 14% of G₀W₀'s gap). DD-PBE0's and HISS's differed from the RPA's by 2 and 4% of it (root mean squares).", "lab_check": "No energy or level of this defect in an amorphous film was compared with a measurement, so those and their trends with composition are unchecked. In crystals, the enthalpies of making ZnCl₂, GaCl₃ and InCl₃ from their metals' oxides and Cl₂, with O₂ given off, were compared with measured ones, at 298 K and with r²SCAN's harmonic modes. HSE06's were 0.06 eV off for each Cl (a root mean square; 25% of these small enthalpies), within our bar of 0.2 eV, r²SCAN's 28%, DD-PBE0's 24% and HISS's 9%. HSE06's changes between metals were off by 12% of the measured changes, within our bar of 50%. None has dispersion, which would lower these open crystals, so errors may cancel there. HSE06's gap of amorphous InGaZnO₄ is 21% under measured ones, and DD-PBE0's and HISS's are 8 to 9% over.", "cell": {"atoms": "In48 Ga24 O108", "side_Å": 13.15, "film's_density_g/cm³": 6.44}, "site": "cell 2, site 149 (In4), an O that was chosen at random, apart from its cell's others", "that_O_in_the_perfect_film": {"its_metals_(and_how_many_O_each_has)": "In at 2.08 Å (6 O), In at 2.14 Å (6 O), In at 2.15 Å (6 O), In at 2.40 Å (7 O)", "Bader_charge_e": -1.29, "electron's_potential_energy_over_the_mean_at_O_eV": 0.27, "atoms_within_3.5_Å_of_it_xyz": "O 0.00 0.00 0.00; In 1.58 1.35 0.13; In -0.98 -1.13 1.53; In -1.13 0.92 -1.59; In 0.24 -2.16 -1.03; O 0.06 -0.59 -2.62; O -1.85 -2.02 -0.17; O 0.68 -2.54 1.07; O 2.46 0.31 -1.67; O 0.25 2.82 -1.16; O -2.74 1.36 -0.31; O 0.58 -0.29 3.03; O 3.02 -0.14 1.00; O 0.87 2.54 1.73; O -2.15 0.36 2.50"}, "cell's_gap_eV": {"r²SCAN": 1.54, "HSE06": 2.53, "DD-PBE0": 3.31, "HISS": 3.49, "HSE06, relaxed": 2.58}, "calculated_static_permittivity_in_the_correction": 14.8, "charges": [{"charge": "+1", "starting_structures": "26", "it_is": "a chloride ion", "its_anions": [{"atom": "Cl", "its_metals_(and_how_many_O_each_has)": "In at 2.41 Å (5 O), In at 2.50 Å (4 O), In at 2.56 Å (5 O), In at 2.94 Å (6 O)", "Bader_charge_e": -0.65}], "from_the_chosen_site_Å": 0.41, "film's_change": {"furthest_move": "In by 0.69 Å", "move_over_0.5_Å": "3 In", "bonds_broken": "1 In–O", "bonds_made": "2 In–O"}, "atoms_within_3.5_Å_xyz": "Cl 0.00 0.00 0.00; In 1.96 1.39 -0.17; In -1.08 -1.83 1.32; In -0.93 0.96 -2.19; O 0.25 -0.78 -2.79; O -1.71 -2.29 -0.59; O -2.00 -0.08 2.13; O 0.52 2.52 -1.42; In 0.38 -2.56 -1.40; O 0.79 -2.74 0.71; O -2.58 1.16 -0.86; O 0.75 -0.48 2.83; O 1.04 2.44 1.47; In -0.55 1.39 2.81; O 3.22 -0.26 0.68; O 2.67 0.18 -1.94; O -1.73 2.67 1.42", "its_own_atoms'_wavenumbers_cm⁻¹": [366, 259, 157], "formation_energy_eV": {"r²SCAN": 2.0, "HSE06": 2.25, "DD-PBE0": 2.58, "HISS": 2.7, "HSE06, relaxed": 2.31}, "of_which_the_images'_correction_in_r²SCAN_eV": 0.11, "to_add_for_a_free_energy_eV": {"against": "1 bar of Cl₂ and 0.2 bar of O₂", "100 °C": -0.02}}, {"charge": "−1", "starting_structures": "37, of which 27 shared their charge with a band, or had no bond to hold it", "it_is": "a chloride ion, with two electrons trapped near it", "its_anions": [{"atom": "Cl", "its_metals_(and_how_many_O_each_has)": "In at 2.46 Å (5 O), In at 2.52 Å (5 O), In at 2.64 Å (4 O), In at 2.98 Å (5 O)", "Bader_charge_e": -0.66}], "trapped_electrons": {"of_the_highest_filled_level": "In with 4 O has 22% (and gains 0.85 e), In with 4 O has 9% (and gains 0.35 e)", "closest_of_those_metals": "In–In at 3.04 Å, against 3.82 in the perfect film"}, "from_the_chosen_site_Å": 0.5, "film's_change": {"furthest_move": "O by 2.70 Å", "move_over_0.5_Å": "5 O, 1 In and 1 Ga", "bonds_broken": "7 In–O and 1 Ga–O", "bonds_made": "8 In–O and 2 Ga–O"}, "atoms_within_3.5_Å_xyz": "Cl 0.00 0.00 0.00; In 2.04 1.35 -0.25; In -0.85 1.02 -2.15; In -1.46 -1.90 1.11; O 0.55 -2.65 0.63; O -1.96 0.01 2.08; O 0.36 -0.75 -2.82; O -2.56 1.26 -0.83; In 0.71 -2.48 -1.48; O 0.98 -0.29 2.82; O 0.70 2.49 -1.52; O 1.27 2.44 1.39; In -0.49 1.41 2.89; O 3.28 -0.27 0.64; O 2.80 0.15 -1.99; In 2.28 -1.76 1.91; O -1.45 2.79 1.53", "its_own_atoms'_wavenumbers_cm⁻¹": [320, 246, 168], "trapped_electrons'_Kohn–Sham_level_from_the_conduction_edge_eV": {"r²SCAN": -0.89, "HSE06": -1.53, "DD-PBE0": -2.26, "HISS": -2.17, "HSE06, relaxed": -1.63}, "formation_energy_eV": {"r²SCAN": 4.03, "HSE06": 3.86, "DD-PBE0": 3.51, "HISS": 3.63, "HSE06, relaxed": 3.78}, "of_which_the_images'_correction_in_r²SCAN_eV": 0.03, "to_add_for_a_free_energy_eV": {"against": "1 bar of Cl₂ and 0.2 bar of O₂"}}], "between_the_charges'_forms_in_r²SCAN_Å": {"+1 and −1": 0.2}, "levels_from_the_conduction_edge_eV": {"(+1/−1)": {"r²SCAN": 1.01, "HSE06": 0.81, "DD-PBE0": 0.47, "HISS": 0.47, "HSE06, relaxed": 0.73}}, "stablest_of_these_charges_at_the_conduction_edge,_before_any_hop": {"r²SCAN": "+1", "HSE06": "+1", "DD-PBE0": "+1", "HISS": "+1", "HSE06, relaxed": "+1"}, "those_methods_agree_on_it": true, "formation_energy_of_this_site's_bare_vacancy,_before_any_settling_elsewhere,_by_charge_eV": {"+2": {"r²SCAN": 2.84, "HSE06": 2.95, "DD-PBE0": 3.65, "HISS": 4.07, "HSE06, relaxed": 3.06}, "0": {"r²SCAN": 3.54, "HSE06": 3.28, "DD-PBE0": 3.33, "HISS": 3.79, "HSE06, relaxed": 3.28}}, "energy_of_filling_it_from_½Cl₂,_with_electrons_at_the_conduction_edge_eV": {"from charge 0 to +1": {"r²SCAN": -1.53, "HSE06": -1.03, "DD-PBE0": -0.76, "HISS": -1.08, "HSE06, relaxed": -0.97}, "from charge +2 to +1": {"r²SCAN": -0.84, "HSE06": -0.7, "DD-PBE0": -1.08, "HISS": -1.37, "HSE06, relaxed": -0.75}}, "if_it_parts_into_that_vacancy_and_a_distant_ion": {"added_ions_compared_in_this_cell": 1, "formation_energy_of_the_lowest_at_−1_eV": {"r²SCAN": -0.22, "HSE06": -0.04, "DD-PBE0": -0.42, "HISS": -0.71, "HSE06, relaxed": -0.08}, "its_sum_with_the_neutral_vacancy's_eV": {"r²SCAN": 3.31, "HSE06": 3.23, "DD-PBE0": 2.91, "HISS": 3.08, "HSE06, relaxed": 3.2}, "that_sum_over_the_searched_form_at_−1_eV": {"r²SCAN": -0.72, "HSE06": -0.63, "DD-PBE0": -0.61, "HISS": -0.55, "HSE06, relaxed": -0.58}, "level_(+1/−1)_with_that_sum,_from_the_conduction_edge_eV": {"r²SCAN": 0.66, "HSE06": 0.49, "DD-PBE0": 0.17, "HISS": 0.19, "HSE06, relaxed": 0.44}, "note": "The bare vacancy is shallow in r²SCAN, so the band may take its electrons."}, "notes": ["At charge −1, the film doesn't go back once the defect is undone, but in r²SCAN stays 0.33 eV over where it began.", "In r²SCAN, HSE06, DD-PBE0, HISS and relaxed HSE06 it's a shallow donor here, unless the ion can leave its site behind, and this form at −1 is at most metastable."], "note_on_the_runs": "A run of rough relaxations has up to four, with the time of all and the steps of the longest.", "run_times": ["rough r²SCAN relaxations of a search, in our DFT code, 27 runs (180 atoms): 137 to 1,822 s each on 4 vCPUs (AMD EPYC, Intel Xeon).", "relaxations with a learned potential, and not DFT (180 atoms): 7 s on one shared H100.", "r²SCAN relaxation and single point, in our DFT code, 5 runs (180 atoms): 191 to 548 s each on 8 vCPUs (AMD EPYC, Intel Xeon).", "single points in HSE06, DD-PBE0, HISS, with the search for lower states, in our DFT code, 2 runs (180 atoms): 55 to 65 s each on one H100.", "HSE06 relaxation and single point, in our DFT code, 2 runs (180 atoms): 25 to 30 s each on one H100.", "r²SCAN force constants by finite differences, in our DFT code, 3 runs (180 atoms): 311 to 899 s each on 8 vCPUs (Intel Xeon).", "the molecule Cl₂ in each method, with its modes, in our DFT code (2 atoms): 129 s on 8 vCPUs (AMD EPYC).", "the molecule O₂ in each method, in our DFT code (2 atoms): 82 s on one H200.", "rough r²SCAN relaxations of a search, in our DFT code (180 atoms): 46 s on 8 vCPUs (AMD EPYC).", "single points in HSE06, DD-PBE0, HISS, with the search for lower states, in our DFT code (180 atoms): 37 s on one H200.", "HSE06 relaxation and single point, in our DFT code (180 atoms): 24 s on one H200.", "single points in r²SCAN, HSE06, DD-PBE0, HISS, with the search for lower states, in our DFT code (180 atoms): 130 s on one H200.", "single points in HSE06, with the search for lower states, in our DFT code (180 atoms): 37 s on one H200."]}